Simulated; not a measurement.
{"material": "amorphous Ta₅₇Hf₂₉Al₁₄ oxide", "nominal_atomic_percent": {"Al": 4.35, "Hf": 9.02, "O": 68.9, "Ta": 17.73}, "how_its_cells_were_made": "The learned potential PET-MAD-S 1.6 cooled 6 melts of about 100 atoms (starting temperature 4300 to 4500 K) at 94 to 99 K/ps, with its pressure corrected to DFT's, to 45% of their starting temperature, and then to 300 K in a few ps. VASP, in r²SCAN+rVV10 without spin, then relaxed each glass's atoms and volume at 0 K. Springs kept the hot anions from pairing. So fast a quench leaves more disorder than a real glass has, and the composition may really crystallise or unmix.", "cell": "Number 3 of 6. One cell's values scatter about the glass's.", "atoms_in_the_cell": {"Al": 4, "Hf": 9, "O": 69, "Ta": 18}, "structure": {"method": "A learned potential's quench, last relaxed in r²SCAN+rVV10 by our DFT code.", "cubic_cell_side_angstrom": 11.011, "positions_angstrom": {"Al": [[0.99, 7.98, 2.43], [2.21, 10.26, 3.99], [2.66, 0.78, 6.71], [8.47, 3.8, 0.33]], "Hf": [[9.89, 0.57, 0.64], [4.42, 7.9, 2.78], [1.97, 4.36, 10.16], [1.47, 9.82, 9.61], [9.24, 6.56, 2.46], [5.71, 4.51, 2.48], [5.31, 2.88, 5.41], [7.32, 7.32, 8.22], [5.65, 4.32, 9.55]], "O": [[5.61, 7.59, 4.75], [8.61, 10.02, 0.47], [4.47, 5.98, 2.84], [5.83, 8.9, 7.43], [0.86, 10.29, 0.59], [5.44, 6.29, 8.96], [6.48, 4.52, 4.59], [0.45, 5.72, 9.99], [10.82, 7.45, 1.2], [5.87, 2.16, 9.72], [4.0, 1.79, 6.32], [10.49, 3.83, 5.57], [9.19, 8.51, 3.03], [0.72, 9.57, 3.3], [1.11, 2.9, 3.59], [9.45, 0.23, 2.55], [10.46, 9.23, 5.62], [8.08, 10.05, 4.82], [1.35, 4.42, 1.12], [4.79, 3.08, 3.46], [6.69, 0.67, 2.27], [6.18, 10.63, 10.8], [6.65, 3.04, 7.35], [0.73, 9.94, 7.74], [10.9, 6.76, 6.68], [3.09, 10.81, 10.63], [8.74, 6.48, 9.23], [4.43, 4.54, 6.38], [10.1, 0.91, 4.9], [7.12, 3.2, 1.36], [1.72, 5.27, 5.22], [9.51, 2.11, 7.83], [3.03, 0.06, 2.66], [7.27, 6.03, 2.78], [10.93, 8.33, 9.47], [2.32, 2.23, 10.92], [7.75, 3.9, 9.69], [3.49, 7.29, 6.74], [2.16, 5.05, 8.19], [8.21, 7.46, 0.73], [2.64, 8.02, 1.94], [9.75, 2.72, 0.91], [1.22, 2.18, 6.86], [3.17, 5.93, 10.68], [0.36, 3.23, 9.51], [8.15, 1.47, 10.57], [10.17, 4.71, 3.15], [7.45, 0.33, 8.18], [10.8, 0.41, 9.73], [8.95, 6.4, 4.7], [5.2, 10.29, 4.95], [6.57, 8.49, 9.81], [7.14, 6.15, 6.68], [1.78, 0.53, 5.13], [5.12, 7.92, 0.77], [3.78, 3.45, 9.33], [4.54, 1.58, 0.66], [3.23, 8.83, 4.37], [3.08, 8.47, 9.51], [6.75, 1.52, 4.91], [3.26, 10.09, 6.79], [0.29, 6.87, 3.64], [2.21, 0.91, 8.58], [9.36, 5.27, 0.71], [6.31, 9.18, 2.53], [4.65, 0.19, 8.62], [5.47, 4.78, 0.35], [0.58, 1.49, 1.67], [8.67, 8.71, 7.68]], "Ta": [[6.46, 1.47, 0.65], [6.67, 10.91, 4.05], [4.28, 7.26, 10.23], [7.75, 2.22, 8.54], [7.01, 6.26, 4.81], [4.35, 8.87, 6.02], [0.37, 2.14, 5.13], [2.19, 0.62, 1.12], [7.12, 8.95, 0.78], [10.82, 5.66, 5.06], [0.26, 1.76, 8.51], [3.86, 1.55, 9.8], [10.49, 8.54, 7.31], [10.14, 6.81, 10.49], [2.93, 5.51, 6.62], [6.16, 10.22, 8.85], [0.12, 3.49, 2.05], [9.83, 10.0, 3.91]]}}, "density": {"method": "The volume that VASP's r²SCAN+rVV10 gave after the learned potential's quench.", "known_error": "It was 4% from the measured density (root mean square) in 45 oxide glasses and dense films.", "g_per_cm3": 7.56}, "thermal_conductivity": {"method": "Calculated by the harmonic theory of Allen and Feldman, in r²SCAN+rVV10 without spin, by our plane-wave PAW DFT code. That relaxed the cell's atoms again at its volume, to 0.003 eV/Å, and found its force constants by perturbation theory, at 500 eV and Γ. They were interpolated to 4×4×4 wavevectors, with the long-ranged forces of the Born charges. A mode's diffusivity sums its couplings to the others by the heat flux, and we gave that sum's delta function a Gaussian's standard deviation of 1.1 meV, which is four spacings of the lower half of the modes. The modes have Bose–Einstein statistics, and the structure is frozen at every temperature. Anharmonicity, the long free paths of sound waves, any electrons' heat and a film's interfaces are left out.", "known_error": "It usually reads low, and it failed its check on films. For about 55 bulk oxide glasses at room temperature, it gave a median 0.8 of the measured value, and 0.65 to 1.1 for eight in ten. About a quarter of those were measured as diffusivities, which we multiplied by our own heat capacities. For 19 oxide and nitride films the median was 0.8 too, but that range was 0.5 to 1.6, and it predicted the changes between one laboratory's films no better than assuming none. In–Zn and In–Ga–Zn oxides read 0.45 to 0.75, and no oxide of Hf or Zr could be checked. Other temperatures are nearly unchecked, and the cold values can be much lower still, as Si₃N₄'s was at 100 K.", "at_300_k_w_per_m_k": 0.703, "along_x_y_and_z_at_300_k_w_per_m_k": [0.642, 0.74, 0.726], "by_temperature_w_per_m_k": {"100 K": 0.377, "150 K": 0.5, "200 K": 0.588, "250 K": 0.654, "300 K": 0.703, "400 K": 0.767, "500 K": 0.806, "600 K": 0.83}}, "dielectric_response": {"method": "Perturbation theory in r²SCAN+rVV10 by our DFT code, on a shifted 2×2×2 mesh, with the ions' part from the harmonic modes at Γ. One soft mode can dominate that part in a cell.", "known_error": "These weren't themselves checked against measurements. In 356 oxide cells both constants were a median 2% above those of a method in VASP, whose static constant erred by about 25% against measured oxides. That one was 1.6 to 1.8 times too high for five of nine films with much La or Zr, and only 0.4 to 0.6 of the four highest measured constants, those of Nb₂O₅, SrTa₂O₆, LaLuO₃ and a bismuth borate.", "electronic_dielectric_constant": 4.04, "static_dielectric_constant": 15.5, "mean_born_charges_e": {"Al": 3.22, "Hf": 5.25, "O": -2.35, "Ta": 5.67}}, "run_times": ["r²SCAN+rVV10 relaxation, perturbation theory with a field and Allen–Feldman sums in our DFT code (100 atoms): 614 s on 16 vCPUs (AMD EPYC)."]}